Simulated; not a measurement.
{"fragment": "CH3F", "formula": "CH3F", "face": "Mo₅Si₃(110)", "about": "Part of a network of reactions for the thermal atomic layer deposition of Mo5Si3 on itself. The slab was cut from the crystal at rev-vdW-DF2's lattice (a = 9.661, c = 4.905 Å), and is 6.8 Å thick, with its lowest 39% of atoms held and Si outermost. In rev-vdW-DF2 it had the lowest surface energy of 18 endings of 3 low-index faces that aren't polar, each in its smallest cell, at chemical potentials midway between those of the film's equilibria with its two neighbouring solids. In rev-vdW-DF2's tests of this slab with Cl, CO and an adatom, a finer k-mesh than the energies' moved an energy of adsorption by up to 0.01 eV (0.7%), a wider cell (where the site was the same) by 0.010 eV (0.5%), and more held layers by 0.11 eV (5.8%), where the percentages are of those energies' mean size.", "method": "Plane-wave PAW DFT. rev-vdW-DF2 made the structures and vibrations, from starts that learned potentials proposed, and r²SCAN+rVV10, optB88-vdW and RPBE are single points on those structures. optB88-vdW is close kin to rev-vdW-DF2, so their agreement shows little, and RPBE has no dispersion, so it binds large fragments too weakly. A star marks what is adsorbed. Each fragment is alone in its cell on a clean face, where a film that grows is crowded and rough. Energies are electronic, with no zero-point energy unless they say so. The slab is Mo30Si24, with its lowest 21 atoms held, in a cell of 1.01 nm² by 25 Å, with a dipole correction. Its k-mesh is 2×2 shifted for structures and 3×3 for energies, which are extrapolated from a Gaussian smearing of 0.2 eV. Each energy had a search for lower electronic states. rev-vdW-DF2's also tested for a magnet, and the other methods have spin only where it found one. Free molecules and solids were relaxed in rev-vdW-DF2 too, in cells and meshes of their own, and each method has one cutoff for them and the slab. Atoms count as bonded within 1.22 times the sum of their covalent radii plus 0.1 Å, and hollows of different stacking aren't told apart. Wavenumbers are with the slab held still, so by the reduced mass the stretch of a bond to one of its atoms is too low, by up to about half where that atom is much the lighter.", "search": "The learned potential PET-MAD relaxed 40 starts, which were made by docking it at random sites. It then tried 16 changes to the lowest. Another learned potential relaxed 96 more starts. DFT relaxed 5 of the proposed structures.", "known_errors": ["Against 9 binding energies of H, O and small molecules on Ru, Rh and Ir, derived from measurements, the mean absolute error was 0.33 eV (29% of the mean size) in rev-vdW-DF2, 0.49 (43%) in r²SCAN+rVV10, 0.33 (29%) in optB88-vdW and 0.29 (25%) in RPBE. In rev-vdW-DF2, all of them were too strong. RPBE's error is mostly that of NH₃ and two alkanes, which it binds too weakly or not at all. In rev-vdW-DF2, 7 differences between them of over 0.2 eV (0.61 on average) were 25% off, and 100% had the right sign. So rev-vdW-DF2 missed our pass mark (0.2 eV and 25%, with differences under 50% off and 85% right in sign). Trends between faces are barely tested. No measured case had a halogen, a precursor or a large ligand, or was on Mo or a compound.", "A random 75 early fragments were searched again, about three times as hard and from another seed. In rev-vdW-DF2 that found a state over 0.1 eV lower (3% of a mean formation energy) in 6 of them, by at most 0.8 eV. The larger ones among them had had about 50 to 65 starts on PET-MAD, where later ones have 112."], "adsorption_energy_eV": {"reaction": "CH3F(g) → CH3F*", "rev-vdW-DF2": -0.21, "r²SCAN+rVV10": -0.27, "optB88-vdW": -0.27, "RPBE": 0.14, "range": "0.41 eV, 184% of their mean size (0.06 eV without RPBE)", "signs": "differ, but only by RPBE's"}, "formation_energy_eV": {"reaction": "CH4(g) + HF(g) → CH3F* + H2(g)", "rev-vdW-DF2": 0.9, "r²SCAN+rVV10": 0.93, "optB88-vdW": 0.81, "RPBE": 1.35, "range": "0.54 eV, 54% of their mean size (0.12 eV without RPBE)", "signs": "agree"}, "desorption": {"about": "Whole, by detailed balance with an ideal gas, assuming that every collision sticks with no barrier, on 15 sites a nm². It may react sooner. The adsorbate's atoms vibrate harmonically on a rigid slab, with imaginary modes and those under 50 cm⁻¹ raised to that, which understates the entropy of what is loosely bound.", "°C": [200, 300, 400], "rev-vdW-DF2_zero_point_change_on_adsorbing_eV": 0.02, "free_energy_of_adsorption_at_10_Pa_eV": {"rev-vdW-DF2": [0.76, 0.95, 1.13], "r²SCAN+rVV10": [0.7, 0.89, 1.07], "optB88-vdW": [0.7, 0.89, 1.08]}, "log10_rate_constant_per_s": {"rev-vdW-DF2": [12.3, 12.4, 12.5], "r²SCAN+rVV10": [11.6, 11.9, 12.1], "optB88-vdW": [11.7, 11.9, 12.1], "range": [0.7, 0.5, 0.4]}, "unbound_at_this_structure_or_too_weakly_bound_for_a_rate_in": ["RPBE"]}, "in_rev-vdW-DF2": {"bonded": "no bond to the slab", "bonds_to_the_slab_Å": "none, and the nearest contact is 2.96 Å", "own_bonds_Å": {"C1–H2": 1.1, "C1–H3": 1.1, "C1–H4": 1.1, "C1–F5": 1.41}, "bader_charge_e": -0.05, "bader_charges_e": {"C1": 0.52, "H2": 0.03, "H3": 0.04, "H4": 0.03, "F5": -0.67}, "work_function_eV": {"clean": 4.92, "with_it": 4.48}, "largest_move_of_a_slab_atom_Å": 0.03, "wavenumbers_cm-1": "11 29 47 55 85 120 960 1140 1144 1411 1431 1432 2939 3024 3042", "structure_Å": "C1 0.00 0.00 2.62; H2 0.22 1.07 2.52; H3 0.08 -0.33 3.66; H4 -1.00 -0.22 2.22; F5 0.95 -0.72 1.87"}, "run_times": ["a search for a fragment's poses with the learned potential PET-MAD (59 atoms): 223 s on 16 vCPUs (Intel Xeon).", "relaxations with a learned potential, and not DFT (59 atoms): 12 s on one shared H100.", "rev-vdW-DF2 relaxation of a slab, 6 runs (54 to 59 atoms): 20 to 176 s each on 16 vCPUs (AMD EPYC, Intel Xeon).", "rev-vdW-DF2 single point on a slab, with a search for lower electronic states, 3 runs (54 to 59 atoms): 17 to 230 s each on 16 vCPUs (AMD EPYC, Intel Xeon).", "r²SCAN+rVV10 single point on a slab, with a search for lower electronic states, 2 runs (54 to 59 atoms): 51 to 115 s each on 16 vCPUs (AMD EPYC).", "optB88-vdW single point on a slab, with a search for lower electronic states, 2 runs (54 to 59 atoms): 32 to 41 s each on 16 vCPUs (AMD EPYC, Intel Xeon).", "RPBE single point on a slab, with a search for lower electronic states, 2 runs (54 to 59 atoms): 33 to 41 s each on 16 vCPUs (AMD EPYC, Intel Xeon).", "rev-vdW-DF2 force constants of an adsorbate by finite differences in the DFT code (59 atoms): 683 s on 16 vCPUs (Intel Xeon)."]}